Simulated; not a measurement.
{"formula": "InO2H", "space_group": "Pnnm", "property": "band gap under pressure", "method": {"name": "r²SCAN, from cells of slightly less and more volume with the shape and atoms relaxed, at 0 K", "program": "dft", "known_error": "In our tests of r²SCAN on nine mostly stiff crystals without moments, the gap's dE/d ln V was on average 1.0 eV from the measured one and its dE/dP 7 meV per GPa, though a soft crystal's error per GPa can be many times that."}, "notes": ["The remaining notes are on the crystal's structure and ground state.", "A measured crystal that otherwise matches it is reported with a distortion to a lower symmetry, which the calculated one lacks.", "A real form can lie above another if it is made at high pressure or temperature. DFT can also misrank two forms, as r²SCAN puts rutile above anatase, and hcp Co above bcc.", "The gap in r²SCAN is typically 20 to 30% too narrow, by our tests."], "values": {"gap_slope_with_pressure_meV_per_GPa": 41.3, "gap_slope_with_log_volume_eV": -7.26, "least_direct_gap_slope_with_log_volume_eV": -7.26, "hydrostatic_bulk_modulus_GPa": 176}, "structure": {"cell": {"a": 4.519, "b": 5.272, "c": 3.286}, "sites": [["In", "2a", 0, 0, 0], ["O", "4g", 0.2203, 0.3692, 0], ["H", "2c", 0, 0.5, 0]], "relaxed_in": "r²SCAN", "starting_structure": "a calculated one from the Materials Project"}, "ground_state": {"method": "r²SCAN", "program": "dft", "energy_above_hull_meV_per_atom": 17, "band_gap_eV": 2.68, "magnetic_order": "none"}, "notes_on_the_results": {"notes": ["With 2% less and more volume (steps of 0.02 in ln V), and the shape and atoms relaxed, the pressure changes by +3.68 and −3.36 GPa, which is a bulk modulus of 176 GPa. Each 1% of volume changes a by 0.31%, b by 0.33% and c by 0.36%.", "The r²SCAN gap changes by +146 meV when squeezed and by −144 meV when stretched, so dE/d ln V is −7.26 eV and dE/dP is 41.3 meV per GPa.", "The gap stays direct, so the least direct gap has nearly the same slope.", "The remaining notes are on the crystal's structure and ground state.", "The crystal lies 17 meV per atom above another structure of this formula, a measured one (COD 1527723) in space group Pmn2_1."]}, "run_times": {"this_property": ["r²SCAN relaxation in a fixed cell, 6 runs (8 atoms, 480 k-points): from 4 s (1 step) to 7 s (3 steps) on 16 vCPUs, summing to 33 s.", "r²SCAN single point with band energies, 3 runs (8 atoms, 120 k-points, bands at 72 k-points): 7 to 8 s each on 4 vCPUs (AMD EPYC), summing to 22 s.", "Together these used 10 vCPU-minutes."]}}